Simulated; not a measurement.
{"material": "Au(001) on TeO₂(101) (paratellurite structure)", "family": "metal films on oxides and halides", "design": {"metal": "Au(001)", "substrate": "TeO2(101)"}, "interface": "Au(001) on TeO₂(101) (paratellurite structure)", "metal_structure": "fcc", "model": "A clean film on a clean face, at 0 K. It is strained to a common cell with at least six of its atoms to a layer, and never to a smaller one or a multiple of that, even where the two lattices match, so it usually meets the face at many different sites. The work of adhesion is the work to part them, or twice the metal's surface energy if that is less. The contact angle follows from it by the Young–Dupré equation.", "method": "r²SCAN+rVV10 with PAW at 450 eV, in the DFT code. The learned potential PET-MAD searched for the face's reconstruction and the film's placing, and DFT relaxed the lowest that it found, with the ceramic's lower half held and the film's outer layers rigid. There is no dipole correction. Each material's crystal and surface energy, and an insulator's band edges, were calculated once beforehand, and aren't among this design's timed runs.", "check_against_measurements": {"summary": "The work of adhesion was compared with published wetting, mostly read at second hand (Harding 1970, Ogino 1973, Li 1992, Gladkikh 2015, and others). Nearly all is of liquid drops, whose works were divided by 0.78, the median ratio of the liquids' measured tensions to the calculated surface energies. On 46 pairs, changes were 0.73 J/m² off, against 0.84 for predicting none, but changes of substrate alone were no better than predicting none, and Fe, Co and Ni on silica came out about 1 J/m² too low. So the least change is supported only for a change of metal. A single contact angle, fitted to all pairs, does better, at 0.60. Pairs that reacted in the laboratory were left out, though some are allowed here, such as Ti on MgO. The angle was not scored, and the height and the barrier are unchecked. Three pairs that were found later, on Y₂O₃ and BaTiO₃, were missed by 0.4 to 0.6 J/m², and leave those figures nearly as they are. Only 16 of the listed crystals were compared, so the rest are unchecked, as are films of Sb, Bi and compounds.", "properties": {"work of adhesion": {"bar": "missed, with an error in a change of 0.73 J/m² where at most 0.45 was allowed, and 73% of signs right where 80% were needed", "least_change_taken_as_resolved": "0.8 J/m²"}}, "failed": {"a work of adhesion's change between two substrates": "an error in a change of 0.68 J/m², against a bar of 0.45 and 0.60 for predicting no change"}}, "work_of_adhesion_J_per_m2": 0.6, "work_to_part_J_per_m2": 0.6, "work_to_part_before_sides_relax_J_per_m2": 0.67, "work_to_part_by_PET_MAD_J_per_m2": 0.24, "given_back_as_sides_relax_J_per_m2": {"film": 0.02, "ceramic": 0.05}, "contact_angle_degrees": 125, "metal_surface_energy_J_per_m2": 1.39, "ceramic_surface_energy_mean_of_both_faces_J_per_m2": 0.53, "first_layer_above_highest_ceramic_atom_angstrom": 2.36, "first_layer_to_nearest_ceramic_atom": {"Au–Te": {"least_angstrom": 2.76, "mean_angstrom": 3.41, "film_atoms": 10, "film_atoms_near_the_least": 2, "near_means_within_angstrom": 0.35}, "Au–O": {"least_angstrom": 2.47, "mean_angstrom": 3.03, "film_atoms": 10, "film_atoms_near_the_least": 3, "near_means_within_angstrom": 0.35}}, "in_the_top_angstrom_of_a_cell_of_the_bare_face": "3 O and 2 Te", "area_angstrom2": 86.3, "film_principal_strains": [0.0444, -0.0175], "angle_as_laid_between_film_shortest_in_plane_bond_and_face_shortest_repeat_degrees": 17.4, "k_mesh": [3, 3, 1], "electron_barrier_with_HSE06_edges_eV": 1.68, "ceramic_HSE06_gap_on_its_mesh_eV": 4.25, "barrier_range_over_the_middle_atoms_eV": 0.22, "barrier_definition": "The bulk's HSE06 conduction edge, lined up on the electrostatic potential at the slab's middle atoms, less the slab's r²SCAN+rVV10 Fermi level. The range is the span of those atoms' line-ups. That span is between single sites of a thin, relaxed slab, and isn't the mean's error. In 173 test designs the innermost atoms alone moved the mean by at most about 0.25 eV.", "bulk_HSE06_and_r2SCAN_edges_seconds_on_16_CPUs": 32, "crystals": ["TeO₂ is indexed in P41212, with a = 4.788 Å, c = 7.630 Å, as DFT relaxed it. It started from the Crystallography Open Database's entry 1530871, which PET-MAD relaxed first."], "structure_relaxed_by_PET_MAD": {"cell_angstrom": [[-9.008, 0.0, 0.0], [0.0, -9.575, 0.0], [0.0, 0.0, 30.425]], "elements": ["Te", "Te", "O", "O", "O", "O", "O", "O", "Te", "Te", "O", "O", "O", "O", "Te", "Te", "O", "O", "O", "O", "O", "O", "Te", "Te", "Te", "Te", "O", "O", "O", "O", "O", "O", "Te", "Te", "O", "O", "O", "O", "Te", "Te", "O", "O", "O", "O", "O", "O", "Te", "Te", "Te", "Te", "O", "O", "O", "O", "O", "O", "Te", "Te", "O", "O", "O", "O", "Te", "Te", "O", "O", "O", "O", "O", "O", "Te", "Te", "Au", "Au", "Au", "Au", "Au", "Au", "Au", "Au", "Au", "Au", "Au", "Au", "Au", "Au", "Au", "Au", "Au", "Au", "Au", "Au", "Au", "Au", "Au", "Au", "Au", "Au", "Au", "Au", "Au", "Au", "Au", "Au", "Au", "Au", "Au", "Au", "Au", "Au", "Au", "Au"], "positions_angstrom": [[-6.805, -4.748, 5.586], [-6.805, -9.536, 5.586], [-8.862, -0.725, 5.708], [-8.862, -5.512, 5.708], [-5.053, -3.915, 5.5], [-5.053, -8.702, 5.5], [-2.329, -4.086, 5.995], [-2.329, -8.874, 5.995], [-3.59, -2.725, 6.303], [-3.59, -7.512, 6.303], [-7.541, -3.389, 6.652], [-7.541, -8.177, 6.652], [-6.134, -1.076, 7.036], [-6.134, -5.863, 7.036], [-0.887, -0.204, 7.188], [-0.887, -4.992, 7.188], [-2.133, -1.604, 7.422], [-2.133, -6.391, 7.422], [-8.699, -1.649, 8.345], [-8.699, -6.436, 8.345], [-4.24, -3.116, 8.042], [-4.24, -7.904, 8.042], [-6.954, -2.284, 8.329], [-6.954, -7.071, 8.329], [-3.885, -4.686, 9.475], [-3.885, -9.474, 9.475], [-6.538, -0.68, 9.624], [-6.538, -5.468, 9.624], [-2.103, -4.131, 9.65], [-2.103, -8.919, 9.65], [-8.51, -3.682, 10.205], [-8.51, -8.469, 10.205], [-0.969, -2.509, 10.493], [-0.969, -7.296, 10.493], [-4.771, -3.546, 10.691], [-4.771, -8.334, 10.691], [-3.42, -1.127, 11.182], [-3.419, -5.888, 11.208], [-7.192, -0.131, 11.342], [-7.199, -4.916, 11.336], [-8.677, -1.29, 11.618], [-8.683, -6.066, 11.642], [-6.105, -1.764, 12.172], [-6.087, -6.519, 12.183], [-1.618, -3.092, 12.2], [-1.651, -7.877, 12.179], [-4.307, -2.302, 12.362], [-4.293, -7.09, 12.371], [-1.248, -4.667, 13.56], [-1.236, -9.498, 13.468], [-3.994, -0.76, 13.83], [-3.97, -5.623, 13.922], [-8.498, -4.045, 13.66], [-8.488, -8.829, 13.477], [-5.974, -3.969, 14.589], [-6.054, -8.726, 14.346], [-7.27, -2.599, 14.785], [-7.37, -7.368, 14.62], [-2.143, -3.456, 14.815], [-2.069, -8.313, 14.743], [-0.59, -1.084, 15.115], [-0.759, -5.817, 15.269], [-4.635, -0.168, 15.517], [-4.618, -5.217, 15.678], [-5.889, -1.525, 15.978], [-6.004, -6.482, 15.948], [-3.103, -1.338, 16.408], [-3.293, -6.633, 16.43], [-8.253, -3.105, 16.315], [-8.339, -7.977, 16.123], [-1.443, -2.336, 16.28], [-1.386, -7.262, 16.324], [-7.215, -5.388, 18.796], [-4.604, -4.322, 18.721], [-1.876, -3.545, 18.817], [-8.101, -2.506, 18.759], [-6.398, -8.257, 18.772], [-3.771, -7.211, 18.777], [-0.893, -6.226, 18.849], [-5.459, -1.501, 18.762], [-2.779, -10.028, 18.79], [-9.044, -9.261, 18.801], [-9.035, -4.376, 20.838], [-6.34, -3.439, 20.816], [-3.654, -2.457, 20.786], [-0.96, -1.549, 20.783], [-8.162, -7.298, 20.829], [-5.466, -6.306, 20.828], [-2.784, -5.354, 20.824], [-7.252, -10.18, 20.819], [-4.567, -9.158, 20.798], [-1.87, -8.215, 20.782], [-7.26, -5.357, 22.875], [-4.558, -4.399, 22.875], [-1.855, -3.442, 22.875], [-8.161, -2.484, 22.875], [-6.359, -8.229, 22.875], [-3.657, -7.272, 22.875], [-0.954, -6.314, 22.875], [-5.458, -1.526, 22.875], [-2.756, -10.144, 22.875], [-9.062, -9.187, 22.875], [-9.062, -4.399, 24.925], [-6.359, -3.442, 24.925], [-3.657, -2.484, 24.925], [-0.955, -1.526, 24.925], [-8.161, -7.272, 24.925], [-5.458, -6.314, 24.925], [-2.756, -5.356, 24.925], [-7.26, -10.144, 24.925], [-4.558, -9.187, 24.925], [-1.855, -8.229, 24.925]]}, "structure_relaxed_by_DFT": {"cell_angstrom": [[-9.008, 0.0, 0.0], [0.0, -9.575, 0.0], [0.0, 0.0, 30.425]], "elements": ["Te", "Te", "O", "O", "O", "O", "O", "O", "Te", "Te", "O", "O", "O", "O", "Te", "Te", "O", "O", "O", "O", "O", "O", "Te", "Te", "Te", "Te", "O", "O", "O", "O", "O", "O", "Te", "Te", "O", "O", "O", "O", "Te", "Te", "O", "O", "O", "O", "O", "O", "Te", "Te", "Te", "Te", "O", "O", "O", "O", "O", "O", "Te", "Te", "O", "O", "O", "O", "Te", "Te", "O", "O", "O", "O", "O", "O", "Te", "Te", "Au", "Au", "Au", "Au", "Au", "Au", "Au", "Au", "Au", "Au", "Au", "Au", "Au", "Au", "Au", "Au", "Au", "Au", "Au", "Au", "Au", "Au", "Au", "Au", "Au", "Au", "Au", "Au", "Au", "Au", "Au", "Au", "Au", "Au", "Au", "Au", "Au", "Au", "Au", "Au"], "positions_angstrom": [[-6.805, -4.748, 5.586], [-6.805, -9.536, 5.586], [-8.862, -0.725, 5.708], [-8.862, -5.512, 5.708], [-5.053, -3.915, 5.5], [-5.053, -8.702, 5.5], [-2.329, -4.086, 5.995], [-2.329, -8.874, 5.995], [-3.59, -2.725, 6.303], [-3.59, -7.512, 6.303], [-7.541, -3.389, 6.652], [-7.541, -8.177, 6.652], [-6.134, -1.076, 7.036], [-6.134, -5.863, 7.036], [-0.887, -0.204, 7.188], [-0.887, -4.992, 7.188], [-2.133, -1.604, 7.422], [-2.133, -6.391, 7.422], [-8.699, -1.649, 8.345], [-8.699, -6.436, 8.345], [-4.24, -3.116, 8.042], [-4.24, -7.904, 8.042], [-6.954, -2.284, 8.329], [-6.954, -7.071, 8.329], [-3.885, -4.686, 9.475], [-3.885, -9.474, 9.475], [-6.538, -0.68, 9.624], [-6.538, -5.468, 9.624], [-2.103, -4.131, 9.65], [-2.103, -8.919, 9.65], [-8.51, -3.682, 10.205], [-8.51, -8.469, 10.205], [-0.969, -2.509, 10.493], [-0.969, -7.296, 10.493], [-4.771, -3.546, 10.691], [-4.771, -8.334, 10.691], [-3.432, -1.135, 11.165], [-3.436, -5.897, 11.188], [-7.196, -0.135, 11.333], [-7.204, -4.92, 11.33], [-8.677, -1.287, 11.601], [-8.688, -6.064, 11.623], [-6.111, -1.766, 12.172], [-6.102, -6.528, 12.177], [-1.604, -3.092, 12.193], [-1.643, -7.864, 12.172], [-4.318, -2.302, 12.344], [-4.31, -7.086, 12.354], [-1.253, -4.682, 13.53], [-1.25, -9.488, 13.434], [-4.022, -0.749, 13.794], [-4.006, -5.605, 13.869], [-8.508, -4.075, 13.658], [-8.503, -8.839, 13.483], [-5.971, -3.91, 14.542], [-6.053, -8.684, 14.354], [-7.293, -2.578, 14.754], [-7.391, -7.358, 14.628], [-2.152, -3.496, 14.788], [-2.101, -8.327, 14.699], [-0.669, -1.076, 15.084], [-0.801, -5.842, 15.227], [-4.651, -0.175, 15.479], [-4.631, -5.179, 15.614], [-5.931, -1.499, 15.925], [-6.03, -6.414, 15.905], [-3.18, -1.442, 16.347], [-3.326, -6.624, 16.365], [-8.235, -3.092, 16.292], [-8.334, -7.963, 16.128], [-1.489, -2.337, 16.23], [-1.447, -7.263, 16.285], [-7.216, -5.396, 18.721], [-4.606, -4.343, 18.715], [-1.894, -3.547, 18.787], [-8.086, -2.55, 18.693], [-6.412, -8.275, 18.715], [-3.78, -7.211, 18.72], [-0.892, -6.214, 18.774], [-5.454, -1.474, 18.712], [-2.761, -10.025, 18.73], [-9.033, -9.304, 18.733], [-9.028, -4.383, 20.747], [-6.344, -3.43, 20.716], [-3.659, -2.449, 20.704], [-0.958, -1.559, 20.681], [-8.17, -7.303, 20.723], [-5.484, -6.318, 20.731], [-2.781, -5.377, 20.743], [-7.26, -10.182, 20.724], [-4.56, -9.153, 20.696], [-1.859, -8.208, 20.684], [-7.261, -5.358, 22.723], [-4.558, -4.4, 22.723], [-1.856, -3.442, 22.723], [-8.162, -2.485, 22.723], [-6.36, -8.23, 22.723], [-3.658, -7.273, 22.723], [-0.955, -6.315, 22.723], [-5.459, -1.528, 22.723], [-2.757, -10.145, 22.723], [-9.062, -9.188, 22.723], [-9.062, -4.4, 24.773], [-6.36, -3.442, 24.773], [-3.658, -2.485, 24.773], [-0.955, -1.528, 24.773], [-8.162, -7.273, 24.773], [-5.459, -6.315, 24.773], [-2.757, -5.358, 24.773], [-7.261, -10.145, 24.773], [-4.558, -9.188, 24.773], [-1.856, -8.23, 24.773]]}, "run_times": ["search of a film's placings with PET-MAD (112 atoms): 86 s on 16 vCPUs (AMD EPYC).", "r²SCAN+rVV10 relaxation of a slab, 5 runs (40 to 112 atoms): 51 to 237 s each on 16 vCPUs (AMD EPYC).", "r²SCAN+rVV10 levels of a slab (112 atoms): 106 s on 16 vCPUs (AMD EPYC)."]}